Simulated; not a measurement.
{"material": "amorphous Si₁₂Ge₇Se₆₈S₁₃", "family": "selector and phase-change alloys", "design": {"base": "Se", "second": "Ge", "second_percent": 7, "third": "S", "third_percent": 13, "fourth": "Si", "fourth_percent": 12}, "nominal_atomic_percent": {"Ge": 7.0, "S": 13.0, "Se": 68.0, "Si": 12.0}, "method": "One cell of this glass, which learned potentials quenched from the melt and DFT then relaxed. One cell's values scatter about the glass's. The melts were cooled under a load, which was chosen to bring six trial glasses near their measured densities. So fast a quench leaves more disorder than a real glass has, and the composition may really crystallise or unmix. VASP then calculated the cells in r²SCAN+rVV10 at one k-point, without spin. A cell counts as relaxed if no force is over 0.15 eV/Å. A learned potential proposes how the ions follow a strain or a field, and directions in which it slides are pinned. That can leave one cell's modulus a fifth too high. The moduli are Voigt's averages, an upper bound. Neighbours are counted within 0.4 Å of the sum of their covalent radii but not across four-membered rings, and their means are over the atoms. The mean bond length averages each kind of bond's median. The formation energy is from the elements' crystals and molecules, whose runs had their own cutoff and k-meshes, with no correction. The electrons' responses are plain r²SCAN's. The spectrum is of independent electrons on a finer mesh, with the empty bands raised by HSE06's shift. Tauc's line is fitted where α is 100,000 to 400,000 per cm. The index is at 1550 nm, from that spectrum alone. The index leaves out the defects' absorption, below the Tauc gap or under 0.25 eV in r²SCAN. A nearly gapless cell's index can be a fifth from the others'.", "check_against_measurements": {"summary": "Against measurements on chalcogenide films and glasses, this method's mean error, and its root-mean-square error in a change, were: density 3% low and 4% (32 cases, and 1 with no value); Young's modulus 14% low and 20% (32 cases); index 7% high and 11% (18 cases); dielectric constant κ 4% high and 24% (8 cases, and 2 with no value); Tauc gap 22% low and 29% (27 cases). Over amorphous materials of all sorts, they were 1% high and 2% for 50 bond lengths, and 1% high and 13% for 53 coordination numbers. Between like materials the Tauc gap did no better than predicting no change. There were too few cases to judge dielectric constant κ. No formation energy or thermal conductivity was compared.", "properties": {"density": {"bar": "met", "least_change_taken_as_resolved": "10%"}, "Young's modulus": {"bar": "missed, with an error in a change of 20%, against a bar of 13% and 44% for predicting no change", "least_change_taken_as_resolved": "22%"}, "refractive index": {"bar": "missed, with an error in a change of 11%, against a bar of 3.5% and 22% for predicting no change", "least_change_taken_as_resolved": "13%"}, "mean bond length": {"bar": "missed, with an error in a change of 2.7% among films, against a bar of 2% and 22% for predicting no change", "least_change_taken_as_resolved": "4%"}, "mean coordination number": {"bar": "missed, with an error in a change of 13% (15% among films), against a bar of 10% and 69% for predicting no change", "least_change_taken_as_resolved": "17%"}}, "failed": {"Tauc gap, between like materials": "an error in a change of 29%, against a bar of 9% and 24% for predicting no change"}}, "atoms_in_the_cell": {"Ge": 7, "S": 13, "Se": 68, "Si": 12}, "density_g_per_cm3": 3.525, "youngs_modulus_gpa": 10.515, "mean_coordination": 2.38, "mean_bond_length_angstrom": 2.306, "formation_energy_ev_per_atom": -0.181, "static_dielectric_constant": 6.226, "refractive_index": 2.262, "tauc_gap_ev": 1.766, "bulk_modulus_gpa": 8.62, "shear_modulus_gpa": 4.055, "electronic_dielectric_constant": 5.179, "hse06_gap_between_levels_at_gamma_ev": 1.792, "failures": [], "structure_from_the_learned_potential": {"cubic_cell_side_angstrom": 14.646, "positions_angstrom": {"Ge": [[6.872, 8.531, 1.437], [7.993, 7.771, 4.696], [10.976, 10.399, 9.576], [2.632, 1.868, 1.781], [11.43, 2.275, 10.067], [11.121, 2.969, 7.238], [6.967, 12.802, 13.171]], "S": [[0.485, 1.438, 2.09], [4.396, 11.674, 2.472], [2.337, 3.743, 0.583], [9.295, 11.427, 8.507], [10.867, 1.016, 8.315], [8.689, 8.987, 0.245], [10.427, 13.625, 10.947], [7.048, 12.069, 0.642], [13.877, 12.237, 14.424], [12.017, 4.118, 8.954], [7.492, 14.245, 9.704], [0.919, 12.215, 2.706], [2.374, 11.062, 14.32]], "Se": [[11.832, 12.17, 2.703], [2.833, 11.256, 5.68], [9.678, 8.528, 6.207], [12.695, 2.8, 5.46], [0.535, 10.881, 6.161], [3.902, 2.235, 3.735], [4.142, 3.561, 7.304], [12.297, 5.669, 2.164], [1.12, 10.91, 10.042], [9.661, 11.189, 3.002], [7.573, 0.444, 13.29], [4.511, 6.772, 4.645], [5.665, 11.352, 8.257], [12.027, 12.057, 10.945], [14.509, 5.035, 2.769], [0.181, 14.519, 5.653], [8.085, 8.258, 9.621], [6.869, 6.21, 12.434], [11.633, 8.265, 4.909], [9.072, 4.004, 6.532], [14.436, 0.482, 9.582], [9.514, 2.779, 11.374], [1.911, 8.024, 12.706], [9.883, 2.27, 3.313], [2.028, 3.489, 11.475], [12.594, 6.265, 5.652], [6.885, 6.213, 1.906], [4.232, 13.182, 8.55], [7.608, 2.98, 8.079], [9.847, 4.606, 14.557], [6.879, 9.601, 3.575], [8.945, 6.354, 3.028], [4.7, 5.374, 12.289], [2.487, 8.943, 2.644], [10.4, 11.861, 13.953], [1.72, 14.515, 10.765], [6.993, 0.021, 3.215], [12.652, 0.484, 5.029], [12.72, 9.573, 8.191], [6.7, 2.905, 1.262], [4.775, 12.938, 12.21], [11.73, 1.864, 1.894], [13.125, 1.315, 11.406], [0.028, 12.867, 7.305], [3.423, 7.037, 11.204], [2.882, 7.703, 5.992], [5.025, 1.653, 10.638], [5.094, 8.922, 14.541], [12.274, 9.085, 0.338], [10.145, 8.544, 10.829], [7.885, 11.125, 11.747], [4.017, 0.312, 0.73], [10.421, 4.758, 12.289], [1.585, 5.706, 6.434], [0.891, 4.743, 9.81], [9.408, 0.553, 0.108], [0.404, 6.262, 13.137], [14.077, 9.329, 10.144], [5.933, 2.145, 6.693], [6.414, 6.531, 6.019], [2.386, 2.098, 7.909], [13.537, 3.455, 14.092], [7.54, 6.099, 10.144], [13.895, 5.74, 11.178], [14.436, 8.972, 1.391], [14.301, 6.672, 7.299], [4.737, 9.739, 9.732], [2.634, 9.471, 8.83]], "Si": [[8.709, 12.57, 10.226], [0.61, 11.076, 0.903], [8.281, 1.404, 1.913], [5.396, 1.319, 2.27], [2.803, 1.802, 10.149], [0.334, 3.416, 1.224], [3.68, 10.167, 1.114], [8.925, 11.041, 0.808], [12.141, 11.311, 0.625], [2.574, 11.109, 3.451], [11.805, 3.885, 0.855], [5.426, 14.046, 10.307]]}}, "structure_relaxed_by_dft": {"cubic_cell_side_angstrom": 14.619, "positions_angstrom": {"Ge": [[6.865, 8.497, 1.405], [7.916, 7.694, 4.69], [10.962, 10.418, 9.63], [2.631, 1.901, 1.774], [11.401, 2.309, 10.034], [11.113, 3.026, 7.193], [6.901, 12.779, 13.229]], "S": [[0.468, 1.502, 2.057], [4.367, 11.681, 2.42], [2.357, 3.828, 0.632], [9.218, 11.366, 8.576], [10.909, 1.053, 8.243], [8.701, 8.924, 0.224], [10.396, 13.644, 10.93], [7.06, 12.023, 0.719], [13.846, 12.191, 14.36], [11.921, 4.196, 8.95], [7.466, 14.25, 9.752], [0.887, 12.183, 2.675], [2.358, 11.019, 14.232]], "Se": [[11.847, 12.04, 2.694], [2.807, 11.22, 5.647], [9.607, 8.367, 6.233], [12.709, 2.848, 5.411], [0.515, 10.836, 6.126], [3.913, 2.22, 3.738], [4.164, 3.64, 7.361], [12.248, 5.652, 2.218], [1.047, 10.882, 9.977], [9.679, 11.052, 3.001], [7.418, 0.459, 13.389], [4.445, 6.663, 4.585], [5.597, 11.351, 8.297], [12.041, 12.114, 10.911], [14.49, 5.089, 2.756], [0.2, 14.529, 5.79], [8.15, 8.25, 9.767], [7.006, 5.938, 12.345], [11.555, 8.238, 4.887], [9.035, 4.031, 6.517], [14.399, 0.567, 9.491], [9.474, 2.747, 11.361], [2.105, 7.997, 12.456], [9.922, 2.256, 3.316], [1.973, 3.48, 11.573], [12.636, 6.293, 5.57], [6.823, 6.174, 1.838], [4.212, 13.219, 8.56], [7.649, 2.902, 8.087], [9.828, 4.602, 14.54], [6.845, 9.545, 3.556], [8.843, 6.24, 3.035], [4.79, 5.192, 12.061], [2.494, 8.934, 2.594], [10.383, 11.84, 13.933], [1.668, 14.478, 10.699], [7.013, 0.028, 3.194], [12.679, 0.541, 5.011], [12.641, 9.54, 8.191], [6.726, 2.931, 1.271], [4.727, 12.883, 12.192], [11.73, 1.836, 1.851], [13.119, 1.362, 11.353], [14.615, 12.794, 7.349], [3.533, 6.848, 10.977], [2.775, 7.627, 5.859], [4.998, 1.688, 10.706], [5.12, 8.948, 14.464], [12.301, 9.008, 0.276], [10.203, 8.618, 10.991], [7.841, 11.138, 11.797], [4.045, 0.396, 0.674], [10.383, 4.734, 12.274], [1.509, 5.695, 6.578], [0.762, 4.57, 9.843], [9.385, 0.604, 0.064], [0.518, 6.384, 13.063], [13.994, 9.266, 10.142], [5.905, 2.145, 6.748], [6.32, 6.518, 6.033], [2.4, 2.204, 7.967], [13.519, 3.554, 14.037], [7.796, 6.01, 10.092], [13.866, 5.794, 11.189], [14.451, 8.919, 1.373], [14.233, 6.762, 7.341], [4.628, 9.714, 9.715], [2.542, 9.496, 8.712]], "Si": [[8.676, 12.565, 10.267], [0.609, 11.041, 0.868], [8.31, 1.425, 1.914], [5.422, 1.343, 2.262], [2.776, 1.823, 10.219], [0.338, 3.48, 1.199], [3.675, 10.166, 1.063], [8.928, 10.97, 0.8], [12.135, 11.222, 0.59], [2.559, 11.104, 3.41], [11.795, 3.889, 0.86], [5.397, 14.055, 10.338]]}}, "run_times": ["melt and quench on a learned NEP in LAMMPS, and an anneal on PET-MAD-S 1.6, 6 runs (100 atoms): 1,399 to 1,495 s each on 4 vCPUs (AMD EPYC).", "r²SCAN+rVV10 relaxation in VASP, 6 runs (100 atoms): 438 to 1,115 s each on 16 vCPUs (AMD EPYC, Intel Xeon).", "r²SCAN response to a field in VASP, 4 runs (100 atoms): 1,103 to 2,213 s each on 16 vCPUs (AMD EPYC, Intel Xeon).", "r²SCAN+rVV10 force constants in VASP, 4 runs (100 atoms): 539 to 843 s each on 16 vCPUs (AMD EPYC, Intel Xeon).", "r²SCAN+rVV10 elastic constants in VASP, with no result: 1,137 s on 16 vCPUs (AMD EPYC).", "HSE06 levels in VASP, 4 runs (100 atoms): 191 to 354 s each on 16 vCPUs (AMD EPYC, Intel Xeon).", "r²SCAN optical spectrum in VASP, 4 runs (100 atoms): 413 to 1,045 s each on 16 vCPUs (AMD EPYC, Intel Xeon).", "r²SCAN+rVV10 elastic constants in VASP, 5 runs (100 atoms): 1,081 to 2,140 s each on 16 vCPUs (AMD EPYC, Intel Xeon)."]}